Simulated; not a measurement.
{"formula": "C14H14Cl2FeN3O3", "space_group": "P-1", "property": "electric field gradients and quadrupole couplings", "method": {"name": "r²SCAN+rVV10", "program": "dft", "known_error": "In our tests on 74 crystals, none a known magnet or with a U, 83 quadrupole couplings lay typically 10% from the measured ones, but small ones can be far off, and in four salts with nearly degenerate d orbitals Fe's Mössbauer splittings were mostly 1.6 to 3 times too large."}, "notes": ["The gradients are for atoms at rest. Vzz is the tensor's principal value of largest size. A coupling is the size of eQVzz/h, for the isotope's tabulated quadrupole moment Q (Stone, IAEA, INDC(NDS)-0833, 2021). A site's number counts its element's sites in the structure's order.", "The gradients are those of the magnetic state, whose order, uneven filling of the orbitals or slight distortion can give a site a gradient or an asymmetry that the structure's symmetry forbids. Where it makes a site's atoms differ, the largest is given. An NQR line leaves out the hyperfine field of that order, which would split it.", "Our tests had no ²H, and no ¹⁴N in a molecule. Where water or a CH₃, NH₃ or NH₄ group turns, a measured coupling is an average, and can be far smaller.", "The remaining notes are on the crystal's structure and ground state.", "Without a U, the gap in r²SCAN+rVV10 of a compound with moments on an open d shell can be several times too narrow.", "r²SCAN+rVV10 can choose the wrong magnetic order, or give one to a crystal that really has none."], "caution": "Some of these results are doubtful; see the notes after them.", "structure": {"cell": {"a": 8.387, "b": 8.515, "c": 11.897, "alpha": 99.31, "beta": 99.34, "gamma": 111.35}, "sites": [["N", "2i", 0.1191, 0.0298, 0.3085], ["N", "2i", 0.2647, 0.8401, 0.4004], ["N", "2i", 0.265, 0.6206, 0.2194], ["H", "2i", 0.0042, 0.0804, 0.1596], ["H", "2i", 0.0406, 0.6696, 0.7301], ["H", "2i", 0.0565, 0.4098, 0.4905], ["H", "2i", 0.1963, 0.2391, 0.5889], ["H", "2i", 0.1835, 0.5195, 0.0401], ["H", "2i", 0.3034, 0.0747, 0.9244], ["H", "2i", 0.3519, 0.1579, 0.8013], ["H", "2i", 0.3309, 0.3153, 0.0425], ["H", "2i", 0.3369, 0.8493, 0.7895], ["H", "2i", 0.4749, 0.0621, 0.0912], ["H", "2i", 0.5094, 0.0161, 0.3212], ["H", "2i", 0.4813, 0.7737, 0.0666], ["H", "2i", 0.5089, 0.5076, 0.4172], ["H", "2i", 0.5048, 0.3143, 0.2367], ["Fe", "2i", 0.161, 0.8133, 0.2225], ["C", "2i", 0.0184, 0.2583, 0.3168], ["C", "2i", 0.0432, 0.1197, 0.2546], ["C", "2i", 0.0733, 0.3029, 0.4384], ["C", "2i", 0.1525, 0.2097, 0.4942], ["C", "2i", 0.1739, 0.0742, 0.4259], ["C", "2i", 0.2612, 0.9707, 0.4807], ["C", "2i", 0.2572, 0.5132, 0.1217], ["C", "2i", 0.3415, 0.4002, 0.1241], ["C", "2i", 0.3438, 0.7321, 0.4301], ["C", "2i", 0.3514, 0.6165, 0.3237], ["C", "2i", 0.4047, 0.1163, 0.8756], ["C", "2i", 0.4367, 0.3998, 0.2309], ["C", "2i", 0.4401, 0.5084, 0.3325], ["C", "2i", 0.4544, 0.9665, 0.8351], ["O", "2i", 0.3223, 0.0125, 0.5877], ["O", "2i", 0.4021, 0.7227, 0.5289], ["O", "2i", 0.432, 0.9987, 0.2446], ["Cl", "2i", 0.1175, 0.3847, 0.788], ["Cl", "2i", 0.1189, 0.8335, 0.034]], "relaxed_in": "r²SCAN+rVV10", "starting_structure": "a measured one from the Crystallography Open Database"}, "values": {"sites": {"N1": {"Vzz_1e21_V_per_m2": -6.33, "asymmetry": 0.15, "isotope": "14N", "quadrupole_coupling_size_MHz": 3.13, "highest_NQR_line_MHz": 2.46}, "N2": {"Vzz_1e21_V_per_m2": 5.08, "asymmetry": 0.56, "isotope": "14N", "quadrupole_coupling_size_MHz": 2.51, "highest_NQR_line_MHz": 2.24}, "N3": {"Vzz_1e21_V_per_m2": -6.16, "asymmetry": 0.09, "isotope": "14N", "quadrupole_coupling_size_MHz": 3.04, "highest_NQR_line_MHz": 2.35}, "H1": {"Vzz_1e21_V_per_m2": 2.73, "asymmetry": 0.07, "isotope": "2H", "quadrupole_coupling_size_MHz": 0.189, "highest_NQR_line_MHz": 0.145}, "H2": {"Vzz_1e21_V_per_m2": 2.76, "asymmetry": 0.05, "isotope": "2H", "quadrupole_coupling_size_MHz": 0.191, "highest_NQR_line_MHz": 0.145}, "H3": {"Vzz_1e21_V_per_m2": 2.91, "asymmetry": 0.04, "isotope": "2H", "quadrupole_coupling_size_MHz": 0.201, "highest_NQR_line_MHz": 0.153}, "H4": {"Vzz_1e21_V_per_m2": 2.78, "asymmetry": 0.03, "isotope": "2H", "quadrupole_coupling_size_MHz": 0.192, "highest_NQR_line_MHz": 0.146}, "H5": {"Vzz_1e21_V_per_m2": 2.73, "asymmetry": 0.07, "isotope": "2H", "quadrupole_coupling_size_MHz": 0.189, "highest_NQR_line_MHz": 0.145}, "H6": {"Vzz_1e21_V_per_m2": 2.76, "asymmetry": 0.02, "isotope": "2H", "quadrupole_coupling_size_MHz": 0.191, "highest_NQR_line_MHz": 0.144}, "H7": {"Vzz_1e21_V_per_m2": 2.76, "asymmetry": 0.01, "isotope": "2H", "quadrupole_coupling_size_MHz": 0.191, "highest_NQR_line_MHz": 0.144}, "H8": {"Vzz_1e21_V_per_m2": 2.88, "asymmetry": 0.05, "isotope": "2H", "quadrupole_coupling_size_MHz": 0.199, "highest_NQR_line_MHz": 0.152}, "H9": {"Vzz_1e21_V_per_m2": 2.69, "asymmetry": 0.07, "isotope": "2H", "quadrupole_coupling_size_MHz": 0.186, "highest_NQR_line_MHz": 0.143}, "H10": {"Vzz_1e21_V_per_m2": 2.75, "asymmetry": 0.07, "isotope": "2H", "quadrupole_coupling_size_MHz": 0.19, "highest_NQR_line_MHz": 0.146}, "H11": {"Vzz_1e21_V_per_m2": 3.22, "asymmetry": 0.19, "isotope": "2H", "quadrupole_coupling_size_MHz": 0.222, "highest_NQR_line_MHz": 0.177}, "H12": {"Vzz_1e21_V_per_m2": 2.81, "asymmetry": 0.02, "isotope": "2H", "quadrupole_coupling_size_MHz": 0.194, "highest_NQR_line_MHz": 0.146}, "H13": {"Vzz_1e21_V_per_m2": 2.89, "asymmetry": 0.03, "isotope": "2H", "quadrupole_coupling_size_MHz": 0.2, "highest_NQR_line_MHz": 0.151}, "H14": {"Vzz_1e21_V_per_m2": 2.88, "asymmetry": 0.04, "isotope": "2H", "quadrupole_coupling_size_MHz": 0.199, "highest_NQR_line_MHz": 0.152}, "Fe": {"Vzz_1e21_V_per_m2": -4.03, "asymmetry": 0.83}, "C1": {"Vzz_1e21_V_per_m2": 3.28, "asymmetry": 0.07}, "C2": {"Vzz_1e21_V_per_m2": 3.2, "asymmetry": 0.91}, "C3": {"Vzz_1e21_V_per_m2": 3.86, "asymmetry": 0.07}, "C4": {"Vzz_1e21_V_per_m2": 3.47, "asymmetry": 0.16}, "C5": {"Vzz_1e21_V_per_m2": 2.45, "asymmetry": 0.92}, "C6": {"Vzz_1e21_V_per_m2": 3.52, "asymmetry": 0.32}, "C7": {"Vzz_1e21_V_per_m2": 3.27, "asymmetry": 0.9}, "C8": {"Vzz_1e21_V_per_m2": 3.34, "asymmetry": 0.07}, "C9": {"Vzz_1e21_V_per_m2": 3.51, "asymmetry": 0.37}, "C10": {"Vzz_1e21_V_per_m2": 2.35, "asymmetry": 0.99}, "C11": {"Vzz_1e21_V_per_m2": 0.58, "asymmetry": 0.38}, "C12": {"Vzz_1e21_V_per_m2": 4.19, "asymmetry": 0.05}, "C13": {"Vzz_1e21_V_per_m2": 3.4, "asymmetry": 0.14}, "C14": {"Vzz_1e21_V_per_m2": 4.43, "asymmetry": 0.18}, "O1": {"Vzz_1e21_V_per_m2": -15.2, "asymmetry": 0.15, "isotope": "17O", "quadrupole_coupling_size_MHz": 9.41, "highest_NQR_line_MHz": 2.81}, "O2": {"Vzz_1e21_V_per_m2": -16.2, "asymmetry": 0.04, "isotope": "17O", "quadrupole_coupling_size_MHz": 10.0, "highest_NQR_line_MHz": 3.0}, "O3": {"Vzz_1e21_V_per_m2": -16.1, "asymmetry": 0.74, "isotope": "17O", "quadrupole_coupling_size_MHz": 9.99, "highest_NQR_line_MHz": 2.76}, "Cl1": {"Vzz_1e21_V_per_m2": 8.3, "asymmetry": 0.15, "Vzz_axis": "towards a neighbouring Fe", "isotope": "35Cl", "quadrupole_coupling_size_MHz": 16.4, "highest_NQR_line_MHz": 8.23}, "Cl2": {"Vzz_1e21_V_per_m2": 7.67, "asymmetry": 0.59, "Vzz_axis": "towards a neighbouring Fe", "isotope": "35Cl", "quadrupole_coupling_size_MHz": 15.2, "highest_NQR_line_MHz": 8.0}}}, "ground_state": {"method": "r²SCAN+rVV10", "program": "dft", "energy_above_hull_meV_per_atom": 222, "magnetic_order": "antiferromagnetic"}, "notes_on_the_results": {"notes": ["By Löwdin's projections, Cl1's p orbital along the axis of Vzz holds 1.78 electrons, and the two across it 1.91 each on average; Cl2's p orbital along the axis of Vzz holds 1.78 electrons, and the two across it 1.91 each on average. These counts move charge from anions to cations, so they compare only between sites with like neighbours, and to about 0.03 electron. In our tests an imbalance of under 0.2 electron followed the gradient poorly.", "Where the asymmetry is near 1, Vzz's sign and axis say little."]}, "run_times": {"this_property": ["r²SCAN+rVV10 single point with electric field gradients (74 atoms, 60 k-points, spin-polarised): 6.5 min on 16 vCPUs (Intel Xeon).", "r²SCAN+rVV10 single point (74 atoms, 60 k-points, spin-polarised): 6.0 min on 16 vCPUs (Intel Xeon).", "Together these used 3.3 vCPU-hours."]}}